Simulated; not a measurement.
{"formula": "Hf2IrCu", "space_group": "P4/mmm", "property": "Bader charges", "method": {"name": "r²SCAN, with Bader's analysis of the density", "program": "our DFT code", "known_error": "In our tests on over 100 crystals, our DFT code's and VASP's mean charges of an element differed by 0.01 e in the median, and by about 0.3 e at most, in perchlorates, where our DFT code's match a calculation with all the electrons."}, "notes": ["A Bader charge is not an oxidation state: in a salt it's usually smaller, and in an alloy it also counts how the atoms share the space.", "Our own script averages the atoms' charges, and gives any maximum of the density on a bond between two like atoms of a non-metal or metalloid to those atoms.", "Electrons between the atoms, as in an electride, count as an atom's unless the density has a maximum there.", "The values leave out spin–orbit coupling."], "structure": {"cell": {"a": 4.687, "c": 3.11}, "sites": [["Hf", "2e", 0, 0.5, 0.5], ["Ir", "1a", 0, 0, 0], ["Cu", "1c", 0.5, 0.5, 0]], "relaxed_in": "r²SCAN", "starting_structure": "a calculated one from the Alexandria database"}, "values": {"mean_charges_e": {"Hf": 1.57, "Ir": -2.17, "Cu": -0.97}, "mean_basin_volumes_Å3": {"Hf": 13.6, "Ir": 24.3, "Cu": 16.8}}, "ground_state": {"method": "r²SCAN", "program": "our DFT code", "energy_above_hull_meV_per_atom": 62, "magnetic_order": "none"}, "notes_on_the_results": {"notes": ["The remaining notes are on the crystal's structure and ground state.", "The crystal lies 62 meV per atom above another structure of this formula, one built by analogy with a form of Hf₂IrGa, in space group P2_1/m."]}, "run_times": {"this_property": ["Our DFT code, r²SCAN single point with Bader charges (4 atoms, 2,940 k-points): 30 s on 4 vCPUs (Intel Xeon)."]}}